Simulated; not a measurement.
{"material": "A free film of polar orthorhombic (Pca2₁) HfO2 with (011) faces, 3 layers of cations thick, at its crystal's own lattice, bare", "series": ["A free film of polar orthorhombic (Pca2₁) HfO2 with (011) faces, at its crystal's own lattice, bare. What changes is the thickness.", "A free film of HfO2 with faces that come from the fluorite cube's {110}, 3 layers of cations thick, at its crystal's own lattice, bare. What changes is the phase and its face.", "A free film of a compound in the phase polar orthorhombic (Pca2₁) with (011) faces, 3 layers of cations thick, at its crystal's own lattice, bare. What changes is the compound."], "method": "Plane-wave PAW DFT in VASP 6.6.1, with static nuclei and a 600 eV cutoff, on a neutral periodic film of Hf6O12 with 14 Å of vacuum and a dipole correction. It was cut from the crystal's r²SCAN+rVV10 structure (indexed on a cell of 5.225, 5.015 and 5.038 Å at 90.0°, 90.0° and 90.0°), with a face of 5.225 × 7.108 Å at 90.0°. Energies are on a 2×1 k-mesh that is shifted off Γ. Levels are on a 2×2 one with Γ, which can miss a band's edge, and so are HSE06's energies, as differences from r²SCAN+rVV10's. One-shot HSE06 is HSE06's energy and levels on r²SCAN+rVV10's orbitals, without self-consistency. There is no vibrational energy, substrate or electrode. The learned potential PET-MAD, with an electrostatic term of ours, relaxed 474 arrangements of a face on 1 cut between the layers of cations, with the inside held, and then 24 whole films. It also relaxed 6 starts made from the forms that like films take at another thickness or strain, in a smaller cell or in a like compound. With steps from PET-MAD, r²SCAN+rVV10 relaxed 8 structures, and this is the lowest. The others ended +0.00, +0.00, +0.04, +0.05, +0.23, +0.31 and +1.15 eV from it. One that only DFT keeps may have little or no barrier against leaving its phase. No larger cell was searched, and no other phase unless this film or a like one fell into it. Every atom was free, with no symmetry. The other functionals' values are single points on that structure and on its crystal's. By our own marks, a film keeps its phase if at most a twentieth of its middle layers' bonds break, as few are new, and as vectors they lie within 0.35 Å of the crystal's on average. A bond that moves by over 1.2 Å counts as broken.", "known_errors": ["r²SCAN+rVV10's bare surface energies, as means over Wulff shapes, against 17 measured on oxides, nearly all by calorimetry on powders: 28% off on average (our mark is 25%), and 7 are too large in size; the changes between them are 79% off (mark 50%), and 37 of 49 go the right way. This missed our marks. The measurements disagree too: monoclinic ZrO2 has 3.45 J/m² by its heat of solution (Radha et al., 2009), and 1.93 by that of adsorbing water (Drazin and Castro, 2015).", "r²SCAN+rVV10's shifts of the outer atoms, against 18 from diffraction on TiO2, Al2O3, MgO and ZnO: 64% off on average (our mark is 40%), and 12 are too large in size; 16 of 18 have the right sign. This missed our marks.", "The crystals' ionisation energies in HSE06, one-shot or self-consistent, against 9 from photoemission on oxides and GaN: 7% off on average (our mark is 10%), and 3 are too large in size; the changes between them are 71% off (mark 50%), and 24 of 27 go the right way. This missed our marks.", "A search with twice the effort, from another seed, found a lower form, by over 0.02 J/m², in 0 of 40 bare films that keep their phase. The largest gain was 0.00 J/m², or 0% of their mean surface energy.", "The records give the forms so found, but a film with no such start may have missed as much.", "In PBEsol, Quantum ESPRESSO's energies for each area differ from VASP's by 1.1% on average, in 82 of our bare films.", "On average over the 348 of our bare HfO2 films that had both, one-shot HSE06 differs from self-consistent HSE06 by 0.3% in the energy for each area, +0.05 eV (+0.6%) in the ionisation energy and +0.13 eV (+2.5%) in the gap.", "Another code, our DFT code, with its own PAW files, puts the polar, antipolar and tetragonal crystals' r²SCAN+rVV10 energies over the monoclinic's within 2.1 meV per cation of VASP's, and within 3.5%."], "doubts": ["Some of these results are doubtful; see the notes after them."], "thickness_at_the_crystal's_density_nm": 0.53, "r²SCAN+rVV10_phase": "Of the 17 bonds that its middle has as cut, it has broken 8, and it has made 2 new. As vectors they lie 1.01 Å from the crystal's. The coordination there is 5.4. So it has left its phase, as it was cut.", "energies": {"about": "The film's energy over that of its crystal, for the area of its two faces, so it's their mean.", "excess_energy_J_per_m2": {"r²SCAN+rVV10": 1.831, "r²SCAN": 1.574, "PBEsol": 1.469, "LDA": 1.742, "one-shot HSE06": 1.41, "HSE06": 1.404, "spread_as_percent_of_the_main_value": 23}, "the_compound's_usual_phase": "monoclinic (P2₁/c)", "the_film's_energy_over_that_phase's_crystal_meV_per_cation": {"r²SCAN+rVV10": 1459.2, "r²SCAN": 1278.2, "PBEsol": 1194.9, "LDA": 1394.7, "one-shot HSE06": 1161.6, "HSE06": 1157.5}, "its_own_crystal's_part_of_that_meV_per_cation": {"r²SCAN+rVV10": 44.8, "r²SCAN": 61.7, "PBEsol": 60.0, "LDA": 48.6, "one-shot HSE06": 71.9, "HSE06": 72.4}}, "r²SCAN+rVV10_stress": {"about": "The film's stress beyond its crystal's, as the mean of its two faces. It's positive where a face would shrink, and x is along the cell's first axis.", "excess_stress_N_per_m": {"xx": 0.52, "yy": 4.27, "xy": -0.49}}, "r²SCAN+rVV10_polarisation": {"the_crystal's_bound_charge_by_formal_charges": "0.91 e on each face of the cell (39 μC/cm²), positive on the bottom"}, "levels_eV": {"the_top's_vacuum_over_the_bottom's": {"r²SCAN+rVV10": 1.47, "r²SCAN": 1.48, "PBEsol": 1.36, "LDA": 1.34, "HSE06": 1.57}, "about_the_edges": "Against the vacuum beside each face. The film's own edges are its last filled and first empty levels, wherever in the film they lie.", "the_film's_own_edges": {"r²SCAN+rVV10": {"top": {"ionisation_energy": 7.68, "electron_affinity": 3.29}, "bottom": {"ionisation_energy": 6.21, "electron_affinity": 1.82}, "gap": 4.39}, "one-shot HSE06": {"top": {"ionisation_energy": 8.43, "electron_affinity": 2.99}, "bottom": {"ionisation_energy": 6.95, "electron_affinity": 1.51}, "gap": 5.44}, "HSE06": {"top": {"ionisation_energy": 8.42, "electron_affinity": 3.14}, "bottom": {"ionisation_energy": 6.85, "electron_affinity": 1.58}, "gap": 5.28}}}, "r²SCAN+rVV10_structure": {"about": "Coordinations are Hoppe's effective ones, with their weighted bond lengths. An anion's charge is Bader's, with its hydrogens'. A face's anions are those down to 1.2 Å under its outer layer of cations.", "space_group_within_0.05_A": "P1", "its_cut_leaves_two_like_faces": false, "the_crystal": {"coordination": 6.8, "bond_A": 2.131, "bader_charge_e": 2.66, "anions": ["4 O on 3 cations at 2.10 Å, -1.32 e", "4 O on 4 cations at 2.17 Å, -1.34 e"]}, "layers_of_cations_from_the_top": {"coordination": [4.9, 5.4, 4.7], "bond_A": [2.051, 2.092, 2.047], "bader_charge_e": [2.57, 2.62, 2.57]}, "spacings_between_them_A": [1.559, 1.767], "their_changes_from_the_crystal's_percent": [-12.3, -0.6], "each_face's_anions_and_any_foreign_ones_inside": {"top": ["3 O on 2 cations at 1.97 Å, -1.22 e", "2 O on 3 cations at 2.11 Å, -1.34 e"], "bottom": ["1 O on 2 cations at 2.01 Å, -1.30 e", "3 O on 3 cations at 2.13 Å, -1.30 e"]}, "cell_A": [[5.225, 0.0, 0.0], [0.0, 7.108, 0.0], [0.0, 0.0, 19.1]], "fractional_positions": {"O": "0.1150 0.2836 0.6327; 0.6591 0.5942 0.6062; 0.6568 0.9797 0.5913; 0.1635 0.7757 0.5846; 0.8619 0.2742 0.5196; 0.2394 0.0348 0.4898; 0.3044 0.4974 0.4898; 0.8079 0.6144 0.4786; 0.6924 0.9744 0.4489; 0.7870 0.2962 0.3826; 0.2628 0.2624 0.3818; 0.0951 0.7720 0.3673", "Hf": "0.0121 0.0588 0.5817; 0.9941 0.5076 0.5772; 0.5219 0.7687 0.5350; 0.5330 0.2441 0.4605; 0.0445 0.5131 0.4086; 0.0209 0.0328 0.4019"}}, "notes_on_the_results": {"doubts": ["This film has left the phase that it was cut from, so its values are those of what it became, and its energy for each area isn't that phase's surface energy. "]}, "run_times": ["a crystal's r²SCAN+rVV10 relaxation in VASP, with steps from PET-MAD, 6 runs (12 atoms): 264 to 519 s each on 8 vCPUs (AMD EPYC).", "a search of the faces with the learned potential PET-MAD, 2 runs (18 atoms): 175 to 291 s each on 16 vCPUs (AMD EPYC, Intel Xeon).", "a film's r²SCAN+rVV10 relaxation in VASP, with steps from PET-MAD, 9 runs (18 atoms): 249 to 1,955 s each on 8 vCPUs (AMD EPYC, Intel Xeon).", "relaxations with the learned potential PET-MAD (18 atoms): 65 s on 8 vCPUs (AMD EPYC).", "a film's single points in VASP, in r²SCAN+rVV10, r²SCAN, PBEsol and the LDA, with Bader's charges by critic2 (18 atoms): 306 s on 8 vCPUs (AMD EPYC).", "a film's one-shot HSE06 single point in VASP, after one in r²SCAN+rVV10 (18 atoms): 157 s on 16 vCPUs (Intel Xeon).", "a film's HSE06 single point in VASP, after one in r²SCAN+rVV10 (18 atoms): 691 s on 16 vCPUs (AMD EPYC).", "a crystal's single points in VASP, in r²SCAN+rVV10, r²SCAN, PBEsol and the LDA, with Bader's charges by critic2, 2 runs (12 atoms): 138 to 257 s each on 8 vCPUs (AMD EPYC, Intel Xeon).", "a crystal's one-shot HSE06 single point in VASP, after one in r²SCAN+rVV10, 3 runs (12 atoms): 124 to 135 s each on 8 vCPUs (AMD EPYC, Intel Xeon).", "a crystal's HSE06 single point in VASP, after one in r²SCAN+rVV10, 3 runs (12 atoms): 583 to 711 s each on 32 vCPUs (AMD EPYC).", "a crystal's r²SCAN+rVV10 relaxation in VASP, with steps from PET-MAD, 3 runs (12 to 24 atoms): 415 to 482 s each on 16 vCPUs (AMD EPYC).", "a crystal's single points in VASP, in r²SCAN+rVV10, r²SCAN, PBEsol and the LDA, with Bader's charges by critic2 (12 atoms): 176 s on 16 vCPUs (AMD EPYC)."]}